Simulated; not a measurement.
{"formula": "SrGd0.25Y1.75O4", "space_group": "Pnma", "property": "random alloy", "of": {"alloy": "Sr(Gd1-xYx)2O4", "x": 0.875}, "method": {"name": "r²SCAN on a special quasirandom cell of 56 atoms, at 0 K and without the entropy of mixing; the gap is HSE06's without spin–orbit coupling, from that cell's highest filled level to its lowest empty one", "program": "The DFT code, and icet 4.0 for the arrangement", "known_error": "In our tests on crystals other than halides to which it gave 4 to 6 eV, HSE06 missed 14 measured band gaps by 0.4 eV on average, nearly always too narrow, and 28 edges of absorption by as much, either way."}, "notes": ["The gap is that of one small arrangement, whose outermost levels may lie on a few atoms, so it can differ in a larger cell.", "In our tests two codes' mixing energies differed by up to 1.3 meV per atom, which here would be 0.04 eV in the interaction parameter.", "r²SCAN can choose the wrong magnetic order for an end member, or give one to a crystal that really has none.", "The cell holds only 2 Gd atoms, so it is a rough stand-in for a random alloy.", "The distances are means over each shared site's 6 nearest atoms.", "Gd could take 2 kinds of site, and which it prefers wasn't sought."], "structure": {"cell": {"a": 10.082, "b": 3.417, "c": 11.937}, "sites": [["Sr", "4c", 0.2525, 0.25, 0.1494], [{"Gd": 0.125, "Y": 0.875}, "4c", 0.4225, 0.25, 0.388], [{"Gd": 0.125, "Y": 0.875}, "4c", 0.4232, 0.25, 0.8893], ["O", "4c", 0.0141, 0.25, 0.2839], ["O", "4c", 0.1262, 0.25, 0.5198], ["O", "4c", 0.2117, 0.25, 0.8244], ["O", "4c", 0.4252, 0.25, 0.5775]], "relaxed_in": "r²SCAN", "starting_structure": "one between the relaxed SrGd2O4 and SrY2O4, both begun in the structure of SrGd2O4, which is a measured one from the Crystallography Open Database"}, "values": {"band_gap_eV": 5.24, "mixing_energy_meV_per_atom": 0.5, "interaction_parameter_eV_per_shared_site": 0.018, "formation_energy_eV_per_atom": -3.611, "net_spin_moment_μB_per_atom": 0.0, "mean_sizes_of_spin_moments_in_atomic_spheres_μB": {"Gd": 6.83}, "density_g_per_cm3": 5.6, "volume_Å3_per_atom": 14.69, "volume_above_vegards_law_percent": 0.0, "mean_nearest_neighbour_distances_Å": {"Gd–O": 2.32, "Y–O": 2.29}}, "ground_state": {"method": "r²SCAN", "program": "dft", "energy_above_hull_meV_per_atom": 1}, "notes_on_the_results": {"notes": ["The cell's spins were started in the antiferromagnetic order that was found for SrGd2O4. No other start was tried, so a lower state may exist, and a real alloy's spins may be disordered. The mixing energy is taken from each end member's own lowest state, which for SrY2O4 has no moments.", "The structure is the supercell's average, in SrGd2O4's symmetry, and the atoms lie up to 0.04 Å from its sites. A learned potential took the relaxation's first steps, and DFT finished it.", "The formation energy is relative to fcc Sr (ferromagnetic in r²SCAN, unlike the real metal; the moments lower that metal by about 8 meV per Sr atom), ferromagnetic hcp Gd, hcp Y (ferromagnetic in r²SCAN, unlike the real metal; the moments lower that metal by about 40 meV per Y atom) and O₂ molecules."]}, "run_times": {"this_property": ["The learned potential PET-OMat, first guess at the structure, which DFT may not use (28 atoms): 11 s on 4 vCPUs (AMD EPYC).", "r²SCAN single point, 14 runs (28 atoms, spin-polarised): from 27 s (24 k-points, light settings) to 2.5 min (108 k-points) on 4 vCPUs, summing to 11 min.", "r²SCAN single point, 44 runs (spin-polarised): from 8 s (28 atoms, 24 k-points, light settings) to 61 s (28 atoms, 108 k-points) on 16 vCPUs (AMD EPYC), summing to 11 min.", "r²SCAN relaxation, 2 runs (28 atoms, spin-polarised): 60 s (24 k-points, 5 steps) and 76 s (20 k-points, 6 steps) on 4 vCPUs (Intel Xeon 6975P-C).", "r²SCAN single point with band energies (28 atoms, 108 k-points, bands at 52 k-points, spin-polarised): 5.4 min on 4 vCPUs (Intel Xeon 6975P-C).", "r²SCAN single point with band energies (28 atoms, 108 k-points, bands at 4 k-points, spin-polarised): 36 s on 16 vCPUs (AMD EPYC).", "The learned potential PET-MAD, first guess at the structure, which DFT may not use (28 atoms): 17 s on 4 vCPUs (AMD EPYC).", "r²SCAN single point (28 atoms, 24 k-points, spin-polarised): 30 s on 4 vCPUs (AMD EPYC).", "r²SCAN single point, 2 runs: 12 s (28 atoms, 96 k-points) and 1.8 min (56 atoms, 54 k-points, spin-polarised) on 16 vCPUs (AMD EPYC).", "r²SCAN relaxation, 2 runs: 12 s (28 atoms, 24 k-points, 5 steps) and 87 s (56 atoms, 16 k-points, spin-polarised, 4 steps) on 16 vCPUs (AMD EPYC).", "r²SCAN single point with band energies, 3 runs: from 12 s (28 atoms, 24 k-points, bands at 66 k-points) to 6.0 min (56 atoms, 54 k-points, bands at 85 k-points, spin-polarised) on 16 vCPUs (AMD EPYC), summing to 8.5 min.", "r²SCAN single point with band energies (28 atoms, 24 k-points, bands at 4 k-points): 20 s on 4 vCPUs (AMD EPYC).", "The learned potential PET-OMat, relaxations of the shaken end members, with the choice of their supercell (56 atoms): 38 s on 4 vCPUs (AMD EPYC).", "icet and the learned potential PET-OMat, search for a special quasirandom structure, and its relaxation to start DFT from (56 atoms): 42 s on 4 vCPUs (AMD EPYC).", "HSE06 single point (56 atoms, 6 k-points, spin-polarised): 51 s on 32 vCPUs (AMD EPYC).", "Together these used 8.2 vCPU-hours.", "Its runs, timed or not, include those on its pure end members."]}}